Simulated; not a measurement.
{"formula": "TaPtZn", "space_group": "P-62m", "property": "Bader charges", "method": {"name": "r²SCAN, with Bader's analysis of the density", "program": "our DFT code", "known_error": "In our tests on over 100 crystals, our DFT code's and VASP's mean charges of an element differed by 0.01 e in the median, and by about 0.3 e at most, in perchlorates, where our DFT code's match a calculation with all the electrons."}, "notes": ["Sites are numbered by element in the order of the structure's list, and are given only where an element's atoms differ by 0.05 e or more.", "A Bader charge is not an oxidation state: in a salt it's usually smaller, and in an alloy it also counts how the atoms share the space.", "Our own script averages the atoms' charges, and gives any maximum of the density on a bond between two like atoms of a non-metal or metalloid to those atoms.", "Electrons between the atoms, as in an electride, count as an atom's unless the density has a maximum there.", "The values leave out spin–orbit coupling."], "structure": {"cell": {"a": 7.531, "c": 2.822}, "sites": [["Ta", "3f", 0.3633, 0, 0], ["Pt", "1a", 0, 0, 0], ["Pt", "2d", "1/3", "2/3", 0.5], ["Zn", "3g", 0.7011, 0, 0.5]], "relaxed_in": "r²SCAN", "starting_structure": "a calculated one from the Alexandria database"}, "values": {"mean_charges_e": {"Ta": 1.24, "Pt": -1.36, "Zn": 0.11}, "charges_of_unlike_sites_e": {"Pt1": -1.24, "Pt2": -1.42}, "mean_basin_volumes_Å3": {"Ta": 14.0, "Pt": 19.8, "Zn": 12.4}}, "ground_state": {"method": "r²SCAN", "program": "our DFT code", "energy_above_hull_meV_per_atom": 14, "magnetic_order": "none"}, "run_times": {"this_property": ["Our DFT code, r²SCAN single point with Bader charges (9 atoms, 833 k-points): 37 s on 4 vCPUs (AMD EPYC)."]}}